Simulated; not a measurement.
{"formula": "RhPSe", "space_group": "P2_13", "property": "self-trapping of a carrier as a small polaron", "of": {"carrier": "electron"}, "method": {"name": "r²SCAN supercell at one k-point, searched from several distortions in PBEsol, with the carrier's self-interaction avoided by taking its energy from an orbital of the distorted, neutral cell and its forces from a run with a twentieth of it", "program": "VASP 6.6.1, with our DFT code for the permittivities", "known_error": "In 34 cases in oxides and halides, of which only three were free holes, it agreed with measurement on whether a carrier traps itself."}, "notes": ["A starting distortion around a single atom was calculated for Rh and P, and for no other element.", "The remaining notes are on the crystal's structure and ground state.", "A real form can lie above another if it is made at high pressure or temperature. DFT can also misrank two forms, as r²SCAN puts rutile above anatase, and hcp Co above bcc.", "The gap in r²SCAN is typically 20 to 30% too narrow, by our tests."], "values": {"trapping_energy_eV": 0.0}, "structure": {"cell": {"a": 5.826}, "sites": [["Rh", "4a", 0.0138, 0.0138, 0.0138], ["P", "4a", 0.6135, 0.6135, 0.6135], ["Se", "4a", 0.3847, 0.3847, 0.3847]], "relaxed_in": "r²SCAN", "starting_structure": "a calculated one from the Materials Project"}, "ground_state": {"method": "r²SCAN", "program": "our DFT code", "energy_above_hull_meV_per_atom": 20, "magnetic_order": "none"}, "notes_on_the_results": {"notes": ["The supercell has 48 atoms, and its images lie 10.1 Å apart. In that cell, at one mean-value k-point, away from Γ, VASP relaxed three starting distortions with PBEsol, in which none bound the electron, and then the likeliest of them with r²SCAN. In r²SCAN, at that k-point, the undistorted cell's lowest empty orbital is 72% on Rh, 18% on Se and 10% on P, counting only what lies within spheres about the atoms, which would miss much of it if it is s-like.", "No self-trapped electron was found. From the likeliest starting structure it spread too far to count as localised in both functionals, even when the forces that it exerts on the atoms were artificially increased. So the trapping energy is given as 0. A large polaron, wider than the cell, isn't ruled out.", "The remaining notes are on the crystal's structure and ground state.", "The crystal lies 20 meV per atom above another structure of this formula, one from Alexandria in space group Pca2_1."]}, "run_times": {"this_property": ["Our DFT code, r²SCAN single point (12 atoms, 54 k-points): 7 s on 4 vCPUs (AMD EPYC).", "Our DFT code, r²SCAN DFPT Γ-point phonons, permittivity and Born charges with their ground state (12 atoms, 5×5×5 k-mesh, further k-points of its own for the field's response): 39 s on 16 vCPUs (AMD EPYC)."]}}